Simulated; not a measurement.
{"formula": "SrIrTeO6", "space_group": "P-31c", "property": "effective masses", "method": {"name": "r²SCAN without spin–orbit coupling or phonons, as the bare bands' conductivity masses, averaged over each edge's carriers at 300 K", "program": "The DFT code and BoltzTraP2 26.3.1"}, "notes": ["A carrier's mass is the harmonic mean over directions.", "The distance to the next band is the least at one k-point, among the states within 0.1 eV of the edge.", "The masses are averaged over magnetic domains.", "Spin–orbit coupling on its heavy atoms can change the masses markedly.", "The moments are held in their order, which a real crystal may have lost at 300 K. Another order, even of nearly the same energy, can halve or double a heavy mass.", "Values are capped at 50 mₑ. A heavier mass is only rough, and the interpolation's noise can make it far too light.", "The remaining notes are on the crystal's structure and ground state.", "The magnetic orders were compared without spin–orbit coupling, which is strong on Ir, and can change which is lowest.", "r²SCAN can choose the wrong magnetic order, or give one to a crystal that really has none."], "caution": "Some of these results are doubtful; see the notes after them.", "values": {"electron_mass_mₑ": 13, "electron_masses_by_direction_mₑ": {"in the ab plane": 8.7, "along c": "over 50"}, "electron_density_of_states_mass_mₑ": 12, "effective_density_of_conduction_states_at_300_K_per_cm3": 1e+21, "conduction_bottom_at": "A", "distance_to_the_next_conduction_band_of_its_spin_eV": 1.9, "hole_mass_mₑ": 5.0, "hole_masses_by_direction_mₑ": {"in the ab plane": 3.4, "along c": "over 50"}, "hole_density_of_states_mass_mₑ": 6.4, "effective_density_of_valence_states_at_300_K_per_cm3": 4.1e+20, "valence_top_at": "M", "distance_to_the_next_valence_band_of_its_spin_eV": 0.16}, "structure": {"cell": {"a": 5.256, "c": 10.735}, "sites": [["Sr", "2b", 0, 0, 0], ["Ir", "2c", "1/3", "2/3", 0.25], ["Te", "2d", "2/3", "1/3", 0.25], ["O", "12i", 0.007, 0.3754, 0.6496]], "relaxed_in": "r²SCAN", "starting_structure": "a calculated one from the Alexandria database"}, "ground_state": {"method": "r²SCAN", "program": "dft", "energy_above_hull_meV_per_atom": 28, "magnetic_order": "antiferromagnetic", "kind_of_order_is_decided_in_this_method": false}, "notes_on_the_results": {"notes": ["Electrons, whose edge lies at A: 8.73 mₑ in the ab plane and 1700 along c, with a harmonic mean of 13.1. Their density-of-states mass, with all bands and valleys, is 11.7 mₑ. At the edge's own wavevector, the next band of its spin lies 2.25 eV higher. Among the states within 0.1 eV of the edge, that vertical distance falls to about 1.90 eV.", "Holes, whose edge lies at M: 3.38 mₑ in the ab plane and 300 along c, with a harmonic mean of 5.04. Their density-of-states mass, with all bands and valleys, is 6.44 mₑ. At the edge's own wavevector, the next band of its spin lies 0.25 eV lower. Among the states within 0.1 eV of the edge, that vertical distance falls to about 0.16 eV.", "The gap of these bands, 0.45 eV, is well under HSE06's, 1.77, but HSE06 can overstate the gaps of such compounds, so either may be the nearer.", "The real crystal may be a metal, without these band edges.", "The remaining notes are on the crystal's structure and ground state.", "The magnetic order is undecided, since the lowest states are too close to rank with confidence.", "The gap depends on the order: in r²SCAN and on the same k-points, another state, with a net moment of 1.0 μB per formula unit, has a gap that is 0.10 eV narrower.", "A distortion to a lower symmetry strains the crystal by up to 1.5% and shifts atoms by up to 0.05 Å, which is averaged out in the structure that is given.", "Without a U, the gap in r²SCAN of a compound with moments on an open d shell can be several times too narrow."], "on_the_method": {"known_error": "We have no test on magnets or on bands as narrow as its electrons' and holes', whose masses depend strongly on the functional, and whose real carriers often hop as small polarons."}}, "run_times": {"this_property": ["r²SCAN single point with band energies, 5 runs (18 atoms, 147 k-points, spin-polarised): from 37 s (bands at 60 k-points) to 1.9 min (bands at 320 k-points) on 16 vCPUs (AMD EPYC), summing to 6.5 min.", "BoltzTraP2, band interpolation and Boltzmann transport (18 atoms, 10 bands, 580 irreducible k-points): 7 s on 4 vCPUs (AMD EPYC).", "Together these used 1.8 vCPU-hours."]}}